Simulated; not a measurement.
{"reaction": "[Ir(OH)₅(H₂O)]⁻ + e⁻ ⇌ [Ir(OH)₅(H₂O)]²⁻", "what": "Reduction of Ir(IV) with only water's ligands, at a net charge of −1, to Ir(III), with no proton", "about": "An equilibrium in water at 25 °C and infinite dilution, of the sort that decides what wet etches, cleans and polishes dissolve and keep in solution. A complex here has one central atom, and is given in its lowest form found, with whatever number of bound waters that has. Ions and ligands are crossed to fill series, so many of these species would really precipitate, polymerise or react further, or form too slowly to be seen, and none of that is considered.", "series": ["Reduction of M(IV) with only water's ligands, at a net charge of −1, to M(III), with no proton", "Reduction of Ir(IV) with only water's ligands, at a net charge of q, to Ir(III), with no proton"], "method": {"solvent": "There are two models of the water, both inside a continuum. The fuller one gives each solute 12 explicit outer waters, beyond any that are bound to its centre. The other has no outer waters. The continuum has no hydrogen bonds, and hydrates small or highly charged ions too weakly, so without outer waters a reaction that neutralises charge is often too favourable by many powers of ten.", "structures": "The learned potential OrbMol-v2, with a cheap continuum and corrections from DFT, searched the number of bound waters, the donors, the protons' places, the shape and the conformation. The lowest forms were then relaxed in B3LYP-D4 by PySCF, in C-PCM water with SMD's radii, with def2-SVP on H to F, def2-TZVP on heavier atoms (less the main groups' f functions), and diffuse functions on N, chalcogens and halogens. They were ranked by their free energy in ωB97M-V, the main method, less 8 kJ/mol for each bound water, which is our estimate of its gain from outer waters. The lowest was given outer waters, as were any close second and any likely form with one or two more bound waters, which may last only among outer ones. The lowest of those was then taken, by that method and the potential's vibrations, or by DFT's own where those were in doubt. It's used in every method. The model with no outer waters uses the form from which that cluster was begun, which needn't be its own lowest. Except under its clusters, a species is described below as it is with no outer waters.", "outer_waters": "The learned potential searched about 250 arrangements of the outer waters on that form, and B3LYP-D4 relaxed the whole of the likeliest cluster in which the solute keeps its protons and ligands. Its vibrations are from one-sided differences of DFT's forces, less the potential's estimate of their anharmonic error. A solute X has the chemical potential of X(H₂O)₁₂, less that of (H₂O)₁₂ at a twelfth of the liquid's concentration. One minimum so stands for the liquid's many arrangements. Bound waters may come off as it relaxes, which leaves more than 12 outer ones, and those further ones are subtracted at water's own chemical potential. The solute's conformation isn't searched again among the waters, so it may keep an inner hydrogen bond that they would really open. A free ligand, or an ion with only water's ligands, usually has the mean of two or three independent searches. Any CCSD(T) value with outer waters is ωB97M-V's, plus what CCSD(T) changes in the reaction without them, in which each proton is for this counted as H₃O⁺ less H₂O. There is none if a species has another form among the waters.", "free_energies": "All methods share the terms for nuclear motion: a rigid rotor with B3LYP-D4's unscaled harmonic vibrations, from differences of its forces, with Grimme's free-rotor entropy for modes under about 100 cm⁻¹. Small imaginary wavenumbers, which waters' nearly free turns often give, count as real. The terms include the spin's multiplicity and the symmetry number, which for a complex and its clusters is that of its donors on the nearest ideal polyhedron, halved if it's chiral and its ligand isn't. A linear complex has the whole molecule's, if that is larger. Other forms, conformers and orbital degeneracy aren't counted. Solutes are at 1 mol/L, and water is the pure liquid.", "stand_ins": "So it searched again, with a closed-shell element standing in for the centre, for the forms and outer waters of [Ir(OH)₅(H₂O)]⁻, and for the forms and outer waters of [Ir(OH)₅(H₂O)]²⁻. DFT relaxed both results with the real element, and the second was taken if it was clearly lower or a new form.", "energies": "Final energies are single points by PySCF, in the def2-TZVPD basis with density fitting, in SMD's continuum of water at 25 °C, with SMD18's radii for Br and I and at least 2 Å for each metal. Elements past Kr have def2's scalar-relativistic core potentials, and there is no other relativity, no spin–orbit coupling and no counterpoise correction. The second continuum is C-PCM, with 1.2 times the van der Waals radii (1.32 Å for H, and at least 2.4 Å for metals) and no surface tensions. The values in a vacuum are on the same structures. There most ions with two or more negative charges don't bind their last electrons, which only the basis holds in. Open shells are unrestricted. Several fillings of the centre's open shell were tried where its levels lie close.", "water": "With outer waters, a water molecule's chemical potential is the step from (H₂O)₁₂ to (H₂O)₁₃, by the means of about 16 searches of each. Without them, it's that of one molecule in the continuum, at 55.34 mol/L.", "protons": "With outer waters, the proton's chemical potential is calculated, as the step from (H₂O)₁₂ to H⁺(H₂O)₁₂. Without them it isn't calculated: its hydration free energy is −1112.5 kJ/mol, which Tissandier and colleagues derived from measurements (as given by Kelly, Cramer and Truhlar, J. Phys. Chem. B 111, 408).", "electrons": "The electron is at the standard hydrogen electrode, with H₂ gas at 1 bar calculated in the same method.", "properties": "Charges, spins and Wiberg's bond orders are of ωB97M-V's orbitals in SMD, in intrinsic atomic orbitals that are built on the free atoms' Hartree–Fock orbitals. The frontier levels are that calculation's too, where the lowest empty one is often a diffuse state, and the dipole is about the centre of mass.", "tests": "Of 464 species that were searched again with twice the starts, 13 came out over 14 kJ/mol lower with outer waters, which is 2.5 powers of ten in a constant, and 13 as much higher. The largest fall was 25 kJ/mol. Of 925 searches of outer waters on ions that had several, 1 ended over 25 kJ/mol above their middle one, or the lower of two. Such a stray is left out, but wouldn't be noticed in a complex with a ligand, which nearly always has only one. In 189 reactions with no outer waters, ωB97M-V/def2-QZVPPD was 2.9 kJ/mol from the main method on average (4.2% of their free energies' mean size). In 189 reactions with no outer waters, ωB97M-V by Psi4 was 0.9 kJ/mol from the main method on average (1.3% of their free energies' mean size).", "runs": "The runs below include those on rival forms, whose warnings needn't apply to the forms that are used."}, "results": [{"model": "with 12 outer waters", "equation": "[Ir(OH)₅(H₂O)]⁻ + e⁻ ⇌ [Ir(OH)₅(H₂O)]²⁻", "known_error": "Against 76 potentials that were measured, or follow from measured constants, ωB97M-V's values with 12 outer waters were 0.20 V off on average (34% of their mean size), with a mean error of +0.12. The other methods' average misses were: PBE0-D3(BJ) 0.19, r²SCAN-D4 0.31, CCSD(T) 0.08 (on 12). Between like-charged cases that differ only in the ion or the ligand, the 104 changes were off by 35% of their measured mean size, and 96% of the 83 of 0.2 V or more had the right sign. Within one oxidation state, the 46 changes were off by 14% of their measured mean size, and 100% of the 35 of 0.2 V or more had the right sign. The check of ωB97M-V, whose marks were 0.3 V, 50% and 85%, was passed. For the 4 with this case's charges, the mean error was +0.44. For the 47 with only water's ligands, the mean error was +0.14, with a standard deviation of 0.27. Too few have this ion to give an error for those.", "scatter": "Independent searches of one solute's outer waters scatter by about 6 kJ/mol, which here is a standard deviation of about 0.05 in the value.", "standard potential against the hydrogen electrode, in V": {"ωB97M-V": 0.17, "PBE0-D3(BJ)": 0.05, "r²SCAN-D4": -0.24}, "agreement": "The 3 methods differ in sign, and span 0.41, or 241% of ωB97M-V's value. They share the structures and the model of the water, whose errors aren't in that spread."}, {"model": "with no outer waters", "equation": "[Ir(OH)₅(H₂O)]⁻ + e⁻ ⇌ [Ir(OH)₅(H₂O)]²⁻", "known_error": "Against 76 potentials that were measured, or follow from measured constants, ωB97M-V's values with no outer waters were 0.47 V off on average (83% of their mean size), with a mean error of +0.43. The other methods' average misses were: PBE0-D3(BJ) 0.36, r²SCAN-D4 0.27, LC-ωPBE-D3(BJ) 0.44, CCSD(T) 0.29 (on 12). Between like-charged cases that differ only in the ion or the ligand, the 104 changes were off by 29% of their measured mean size, and 99% of the 83 of 0.2 V or more had the right sign. Within one oxidation state, the 46 changes were off by 18% of their measured mean size, and 100% of the 35 of 0.2 V or more had the right sign. The check of ωB97M-V, whose marks were 0.3 V, 50% and 85%, was missed. For the 4 with this case's charges, the mean error was +0.18. For the 47 with only water's ligands, the mean error was +0.43, with a standard deviation of 0.37. Too few have this ion to give an error for those.", "standard potential against the hydrogen electrode, in V": {"ωB97M-V": -0.36, "PBE0-D3(BJ)": -0.8, "r²SCAN-D4": -1.06, "LC-ωPBE-D3(BJ)": -0.68}, "agreement": "The 4 methods agree in sign, and span 0.70, or 194% of ωB97M-V's value. They share the structures and the model of the water, whose errors aren't in that spread.", "in_another_continuum": {"ωB97M-V in C-PCM": -0.7}}], "free_energy's_parts_kJ_per_mol, with H₂ as the reductant": {"ωB97M-V energy in a vacuum": 1794.6, "ωB97M-V SMD solvation": -620.2, "the protons' cited hydration": -1112.5, "B3LYP-D4 nuclear motion, with spin and symmetry": -27.5, "total with no outer waters": 34.3, "ωB97M-V change to the model with outer waters": -50.5, "total with 12 outer waters": -16.2}, "species": [{"species": "[Ir(OH)₅(H₂O)]⁻", "spin": "doublet", "spins_tried": ["doublet"], "ωB97M-V_⟨S²⟩": 0.753, "coordination_number": 6, "shape": "octahedral", "opposite_each_other": ["H₂O and OH", "OH and OH", "OH and OH"], "bonds_to_the_centre": [{"donor": "OH", "B3LYP-D4_lengths_Å": [1.993, 1.993, 1.994, 1.996, 2.003], "ωB97M-V_bond_orders": [0.56, 0.56, 0.55, 0.55, 0.56]}, {"donor": "H₂O", "B3LYP-D4_lengths_Å": [2.142], "ωB97M-V_bond_orders": [0.27]}], "ωB97M-V_charges_e": {"Ir": 1.68, "H₂O": 0.19, "OH, on average": -0.57}, "ωB97M-V_spin_on_the_centre": 0.76, "most_positive_proton": {"on": "O", "ωB97M-V_charge_e": 0.441, "B3LYP-D4_bond_length_Å": 0.974}, "ωB97M-V_levels_eV": {"highest filled": -8.639, "lowest empty": -0.444}, "ωB97M-V_dipole_D": 3.96, "ωB97M-V_SMD_solvation_energy_kJ_per_mol": -371.5, "B3LYP-D4_zero_point_energy_kJ_per_mol": 241.7, "symmetry_number": 4, "searched": {"relaxations by the learned potential": 528, "constitutions ranked by DFT": 18, "forms that DFT began to relax": 19}, "B3LYP-D4_harmonic_wavenumbers_cm⁻¹": "43i 91 146 156 202 210 218 221 234 260 262 273 298 363 398 400 502 503 508 573 598 619 762 885 896 936 941 1012 1599 3712 3749 3756 3760 3765 3779 3782", "B3LYP-D4_atoms_Å": "Ir 0.000 0.000 0.000; O -0.593 1.278 -1.614; O -1.752 0.400 0.868; O 0.801 1.587 0.901; O 1.718 -0.336 -0.953; O 0.655 -1.178 1.481; O -0.833 -1.537 -0.959; H -0.919 0.768 -2.377; H -1.334 1.856 -1.358; H -1.807 -0.023 1.739; H 1.185 1.282 1.739; H 2.256 -0.928 -0.404; H -0.104 -1.475 2.006; H -0.665 -2.343 -0.444", "its_clusters_with_outer_waters": [{"hydrogen_bonds_given_to_the_outer_waters": 7, "hydrogen_bonds_taken_from_them": 9, "ωB97M-V_charge_on_them_e": -0.43, "B3LYP-D4_bonds_to_the_centre_Å": {"OH": [1.976, 1.992, 1.993, 2.026, 2.027], "H₂O": [2.116]}, "ωB97M-V_chemical_potential_less_that_with_no_outer_waters_kJ_per_mol": -31.0}, {"hydrogen_bonds_given_to_the_outer_waters": 6, "hydrogen_bonds_taken_from_them": 8, "ωB97M-V_charge_on_them_e": -0.35, "B3LYP-D4_bonds_to_the_centre_Å": {"OH": [1.983, 1.989, 2.005, 2.009, 2.027], "H₂O": [2.1]}, "ωB97M-V_chemical_potential_less_that_with_no_outer_waters_kJ_per_mol": -33.3}, {"hydrogen_bonds_given_to_the_outer_waters": 6, "hydrogen_bonds_taken_from_them": 8, "ωB97M-V_charge_on_them_e": -0.39, "B3LYP-D4_bonds_to_the_centre_Å": {"OH": [1.987, 1.987, 1.999, 2.007, 2.027], "H₂O": [2.111]}, "ωB97M-V_chemical_potential_less_that_with_no_outer_waters_kJ_per_mol": -37.1}], "the_first_cluster's_B3LYP-D4_atoms_Å": "Ir 0.000 0.000 0.000; O -0.902 1.088 -1.576; O -1.484 0.549 1.267; O 0.972 1.666 0.501; O 1.448 -0.474 -1.258; O 0.901 -1.016 1.504; O -1.069 -1.586 -0.558; H -1.120 0.444 -2.306; H -1.789 1.427 -1.255; H -1.808 -0.221 1.765; H 1.449 1.534 1.340; H 2.056 -1.113 -0.838; H 0.290 -1.721 1.801; H -0.965 -2.315 0.081; O 3.050 -2.186 0.498; H 2.248 -1.805 0.963; H 2.844 -3.124 0.373; O -2.666 4.464 -0.061; H -1.801 4.316 0.408; H -3.213 4.954 0.570; O -0.322 3.944 1.214; H -0.609 3.587 2.080; H 0.137 3.157 0.820; O -3.352 -1.643 2.200; H -3.652 -1.484 1.270; H -4.129 -1.962 2.683; O 2.530 2.774 -1.413; H 2.499 3.724 -1.229; H 1.964 2.366 -0.707; O -1.403 -0.990 -3.227; H -0.496 -1.048 -3.610; H -1.333 -1.474 -2.373; O 1.622 0.820 3.342; H 1.347 0.071 2.748; H 0.789 1.311 3.497; O -3.746 -1.147 -0.478; H -3.844 -0.183 -0.563; H -2.768 -1.296 -0.575; O 1.273 -0.865 -3.882; H 1.393 -0.722 -2.899; H 1.727 -1.700 -4.074; O -1.028 -3.049 1.928; H -1.912 -2.652 2.123; H -1.010 -3.908 2.375; O -0.888 2.172 3.311; H -1.151 1.560 2.564; H -1.589 2.093 3.975; O -3.163 1.774 -0.365; H -3.111 2.751 -0.237; H -2.655 1.375 0.396"}, {"species": "[Ir(OH)₅(H₂O)]²⁻", "spin": "singlet", "spins_tried": ["singlet"], "coordination_number": 6, "shape": "octahedral", "opposite_each_other": ["H₂O and OH", "OH and OH", "OH and OH"], "bonds_to_the_centre": [{"donor": "OH", "B3LYP-D4_lengths_Å": [2.032, 2.078, 2.081, 2.082, 2.084], "ωB97M-V_bond_orders": [0.52, 0.42, 0.42, 0.42, 0.42]}, {"donor": "H₂O", "B3LYP-D4_lengths_Å": [2.152], "ωB97M-V_bond_orders": [0.26]}], "ωB97M-V_charges_e": {"Ir": 1.28, "OH, on average": -0.69, "H₂O": 0.15}, "most_positive_proton": {"on": "O", "ωB97M-V_charge_e": 0.426, "B3LYP-D4_bond_length_Å": 0.974}, "ωB97M-V_levels_eV": {"highest filled": -7.245, "lowest empty": 0.9}, "ωB97M-V_dipole_D": 6.87, "ωB97M-V_SMD_solvation_energy_kJ_per_mol": -991.7, "B3LYP-D4_zero_point_energy_kJ_per_mol": 232.1, "symmetry_number": 4, "searched": {"relaxations by the learned potential": 396, "constitutions ranked by DFT": 12, "forms that DFT began to relax": 13}, "B3LYP-D4_harmonic_wavenumbers_cm⁻¹": "65 110 136 154 181 185 190 200 204 206 210 215 224 250 283 365 441 442 492 494 524 584 663 781 806 813 826 874 1595 3690 3752 3755 3759 3772 3776 3785", "B3LYP-D4_atoms_Å": "Ir 0.000 0.000 0.000; O -2.029 -0.114 0.451; O -0.093 -1.899 -0.853; O 2.030 0.037 -0.462; O 0.365 -1.002 1.869; O 0.147 1.864 0.908; O -0.380 0.944 -1.759; H -0.451 -0.974 2.399; H -1.027 -2.136 -0.938; H -0.001 2.511 0.202; H 0.485 1.057 -2.182; H -2.299 0.762 0.764; H 2.382 0.857 -0.086; H 0.496 -1.948 1.673", "its_clusters_with_outer_waters": [{"hydrogen_bonds_given_to_the_outer_waters": 6, "hydrogen_bonds_taken_from_them": 10, "ωB97M-V_charge_on_them_e": -0.87, "B3LYP-D4_bonds_to_the_centre_Å": {"OH": [2.05, 2.077, 2.077, 2.08, 2.081], "H₂O": [2.118]}, "ωB97M-V_chemical_potential_less_that_with_no_outer_waters_kJ_per_mol": -90.1}, {"hydrogen_bonds_given_to_the_outer_waters": 5, "hydrogen_bonds_taken_from_them": 10, "ωB97M-V_charge_on_them_e": -0.87, "B3LYP-D4_bonds_to_the_centre_Å": {"OH": [2.05, 2.073, 2.078, 2.081, 2.084], "H₂O": [2.123]}, "ωB97M-V_chemical_potential_less_that_with_no_outer_waters_kJ_per_mol": -95.5}, {"hydrogen_bonds_given_to_the_outer_waters": 5, "hydrogen_bonds_taken_from_them": 10, "ωB97M-V_charge_on_them_e": -0.92, "B3LYP-D4_bonds_to_the_centre_Å": {"OH": [2.047, 2.071, 2.075, 2.08, 2.08], "H₂O": [2.125]}, "ωB97M-V_chemical_potential_less_that_with_no_outer_waters_kJ_per_mol": -88.6}], "the_first_cluster's_B3LYP-D4_atoms_Å": "Ir 0.000 0.000 0.000; O -2.064 0.248 -0.073; O -0.184 -1.625 -1.287; O 2.058 -0.266 0.080; O -0.160 -1.157 1.767; O 0.154 1.620 1.290; O 0.155 1.199 -1.655; H -1.095 -1.133 2.094; H -0.667 -1.290 -2.062; H 0.048 2.430 0.763; H 1.067 1.123 -1.991; H -2.405 -0.239 -0.837; H 2.403 0.265 0.819; H 0.108 -2.116 1.692; O 5.500 -2.975 0.695; H 4.529 -2.915 0.499; H 5.588 -3.753 1.264; O -1.483 0.108 -3.397; H -1.018 0.031 -4.242; H -0.838 0.584 -2.785; O 2.836 -2.752 0.164; H 2.560 -1.775 0.198; H 2.601 -3.001 -0.760; O 2.515 1.528 2.413; H 1.585 1.611 2.025; H 2.410 0.959 3.190; O 0.635 -3.700 1.506; H 1.461 -3.459 1.015; H -0.035 -3.897 0.808; O -1.314 -3.809 -0.446; H -2.149 -3.584 -0.010; H -0.941 -2.926 -0.781; O -0.517 3.652 -0.859; H -0.218 2.772 -1.229; H -1.439 3.462 -0.577; O -2.751 -0.587 2.328; H -2.460 0.217 2.816; H -2.642 -0.303 1.370; O 1.777 -2.998 -2.374; H 1.383 -3.855 -2.594; H 1.020 -2.457 -1.976; O -1.568 1.758 3.268; H -0.895 1.714 2.513; H -1.044 1.668 4.077; O 2.989 0.527 -2.229; H 3.570 1.288 -2.084; H 2.709 0.230 -1.304; O -3.020 2.693 -0.013; H -2.676 1.743 -0.066; H -3.698 2.755 -0.701"}], "run_times": ["a search by a learned potential (OrbMol-v2, with a cheap continuum), with single points by B3LYP-D4 in C-PCM water in PySCF, 3 runs (3 to 14 atoms): 18 to 152 s each on 8 vCPUs (AMD EPYC).", "relaxation of the likeliest forms by B3LYP-D4 in C-PCM water, in PySCF, 5 runs (14 atoms): 368 to 567 s each on 8 vCPUs (AMD EPYC).", "a search by a learned potential (OrbMol-v2, with a cheap continuum), with single points and forces by B3LYP-D4 in C-PCM water in PySCF, 3 runs (14 atoms): 95 to 127 s each on 8 vCPUs (AMD EPYC, Intel Xeon).", "a search by a learned potential (OrbMol-v2, with a cheap continuum and a closed-shell stand-in for the centre), with single points and forces by B3LYP-D4 in C-PCM water in PySCF, 2 runs (14 atoms): 111 to 149 s each on 8 vCPUs (AMD EPYC, Intel Xeon).", "relaxation of the likeliest forms by B3LYP-D4 in C-PCM water, in PySCF (3 atoms): 17 s on 4 vCPUs (AMD EPYC).", "vibrations by B3LYP-D4 in C-PCM water, in PySCF, 2 runs (2 to 3 atoms): 5 to 7 s each on 4 vCPUs (AMD EPYC).", "def2-TZVPD single points in PySCF, in four functionals in SMD water, and in ωB97M-V also in C-PCM and a vacuum, 5 runs (2 to 14 atoms): 5 to 408 s each on 4 vCPUs (AMD EPYC).", "vibrations by B3LYP-D4 in C-PCM water, in PySCF, 2 runs (14 atoms): 242 to 313 s each on 16 vCPUs (AMD EPYC).", "a search of outer waters by a learned potential (OrbMol-v2, with a cheap continuum), 6 runs (50 atoms): 513 to 1,093 s each on 32 vCPUs (AMD EPYC, Intel Xeon).", "relaxation with outer waters by B3LYP-D4 in C-PCM water, in PySCF, 12 runs (50 atoms): 525 to 1,742 s each on 16 vCPUs (AMD EPYC, Intel Xeon).", "a search of outer waters by a learned potential (OrbMol-v2, with a cheap continuum), with a closed-shell stand-in for the centre, 6 runs (50 atoms): 1,003 to 1,358 s each on 32 vCPUs (AMD EPYC, Intel Xeon).", "vibrations with outer waters by B3LYP-D4 in C-PCM water, in PySCF, 15 runs (50 atoms): 1,296 to 2,035 s each on 32 vCPUs (AMD EPYC, Intel Xeon).", "def2-TZVPD single points in PySCF, in three functionals in SMD water, 6 runs (50 atoms): 812 to 1,778 s each on 16 vCPUs (AMD EPYC, Intel Xeon).", "relaxation by B3LYP-D4 in C-PCM water, in PySCF (2 atoms): 17 s on 4 vCPUs (AMD EPYC)."]}